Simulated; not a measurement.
{"formula": "ScNpO3", "space_group": "Pnma", "property": "magnetic ground state among collinear orders", "method": {"name": "r²SCAN+U (U = 1 eV on Np)", "program": "dft", "known_error": "Our tests don't give its error for the magnetic order of a compound of Np or Pu, and it can choose the wrong order, or give one to a crystal that really has none."}, "notes": ["The moments are spins alone, and a site's is that within a sphere whose radius is about 0.4 of its atom's shortest bond.", "The values with spin–orbit coupling rest on a further run, with no atom moved and the spins started along c. All the others leave it out. A small change in an actinide's spin doesn't show that the coupling matters little.", "The moments on neptunium are the spins alone, without the orbital moment, which opposes the spin and is usually as large or larger. The real moments on neptunium, and their order, may be quite different, or they may vanish.", "With spin–orbit coupling a gap in r²SCAN+U is usually too narrow, so it needn't be nearer the real one than the gap without."], "caution": "Some of these results are doubtful; see the notes after them.", "structure": {"cell": {"a": 5.823, "b": 8.013, "c": 5.588}, "sites": [["Sc", "4a", 0, 0, 0], ["Np", "4c", 0.053, 0.25, 0.4891], ["O", "4c", 0.4642, 0.25, 0.6034], ["O", "8d", 0.1945, 0.5521, 0.6925]], "relaxed_in": "r²SCAN+U (U = 1 eV on Np)", "starting_structure": "a calculated one from the Open Quantum Materials Database"}, "values": {"magnetic_order": "antiferromagnetic", "kind_of_order_is_decided_in_this_method": true, "net_moment_μB_per_formula_unit": 0.0, "site_moments_μB": {"Np": [3.38, -3.38]}, "with_spin_orbit": {"sizes_of_spin_moments_μB": {"Np": 3.25}}, "without_it_on_the_same_k_points": {"sizes_of_spin_moments_μB": {"Np": 3.38}}, "list_of_orders": [{"order": "the ground state's order (spins opposed in all of the Np–Np pairs at 3.95 Å, all at 4.06 Å and none at 5.40 Å)", "energy_meV_per_magnetic_atom": -9.5}, {"order": "spins opposed in none of the Np–Np pairs at 3.95 Å, half at 4.06 Å and half at 5.40 Å", "energy_meV_per_magnetic_atom": -8.0}, {"order": "spins opposed in all of the Np–Np pairs at 3.95 Å, half at 4.06 Å and half at 5.40 Å", "energy_meV_per_magnetic_atom": -7.4}, {"order": "spins opposed in none of the Np–Np pairs at 3.95 Å, all at 4.06 Å and all at 5.40 Å", "energy_meV_per_magnetic_atom": -6.8}, {"order": "parallel spins", "energy_meV_per_magnetic_atom": 0}]}, "ground_state": {"method": "r²SCAN+U", "program": "dft", "energy_above_hull_meV_per_atom": 0}, "notes_on_the_results": {"notes": ["By their coarse meshes of k-points, the list's energies can be several meV off.", "Spins are opposed in all of the Np–Np pairs at 3.95 Å and in all at 4.06 Å. The spins form alternating (110) layers, 2.4 Å apart. The pairs that O bridges at over 140° are Np–O–Np at 5.40 Å (155°), all parallel.", "This is the lowest state found from 14 collinear starts. The list's distances and energies, per Np, are from rougher runs with fewer k-points, on the structure relaxed from parallel spins. With the full k-points, and relaxed only where that promised a gain, this state lies 9.5 meV per Np below parallel spins. Relaxing this order promised next to no gain, so its structure is the one to which the parallel start relaxed. The list leaves out further states, from −6.4 up.", "The electrons with a U may settle in several states, and this is the lowest that a search found in this cell."]}}